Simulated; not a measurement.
{"formula": "Cm2GeCl2", "space_group": "P-3m1", "property": "refractive index and optical absorption", "method": {"name": "r²SCAN+rVV10 by independent particles, moved to HSE06's gap, without excitons, local fields, phonons or spin–orbit coupling", "program": "dft", "known_error": "We have no test on magnets, and in our tests on 54 other crystals with direct gaps over 1.2 eV, it missed the refractive index measured below the gap by 3% on average."}, "notes": ["The onsets share the error of HSE06's gap. We have no test on such magnets, and in our tests on four magnetic dioxides of actinides HSE06 missed the measured gap by 0.3 eV on average.", "The remaining notes are on the crystal's structure and ground state.", "Nearly all the compounds of Cm from which the hull is built are copies of like elements' compounds, so a missing competing phase is likelier than usual.", "r²SCAN+rVV10 can choose the wrong magnetic order, or give one to a crystal that really has none."], "caution": "Some of these results are doubtful; see the notes after them.", "values": {"refractive_index_at_long_wavelengths": 3.53, "electronic_permittivity": 12.4, "refractive_index_at_589_nm": 2.63, "refractive_index_at_589_nm_by_polarisation": {"across c": 2.11, "along c": 3.48}, "birefringence_at_long_wavelengths": 1.109, "birefringence_at_589_nm": 1.505, "abbe_number": null, "onset_of_direct_absorption_at_1_per_μm_eV": 0.75, "onset_above_band_gap_eV": 0.24, "onset_of_direct_absorption_at_10_per_μm_eV": 0.92, "direct_absorption_at_589_nm_per_μm": 20, "efficiency_of_an_ideal_solar_cell_0.5_μm_thick_by_direct_absorption_percent": 13.2}, "structure": {"cell": {"a": 4.192, "c": 9.019}, "sites": [["Cm", "2d", "1/3", "2/3", 0.1819], ["Ge", "1a", 0, 0, 0], ["Cl", "2d", "1/3", "2/3", 0.6473]], "relaxed_in": "r²SCAN+rVV10", "starting_structure": "a guess, made by putting other elements into another crystal's structure, with its cell estimated from like compounds, by learned potentials and a fit to DFT's volumes"}, "ground_state": {"method": "r²SCAN+rVV10", "program": "dft", "energy_above_hull_meV_per_atom": 9, "magnetic_order": "antiferromagnetic"}, "notes_on_the_results": {"notes": ["Every transition is moved up by 0.15 eV, which makes the least direct gap 0.54 eV, as in HSE06. The band gap in HSE06 is 0.51 eV, and without phonons nothing is absorbed between the two.", "The transition across r²SCAN+rVV10's least direct gap is forbidden or nearly so: its Kane energy 2|p|²/m is under 0.01 eV. The first transition at that point whose mean Kane energy is 1 eV or more lies 0.21 eV higher.", "Some polarisation reaches 1 per μm at 0.73 eV, and at 1.32 eV all of them do, a spread of 0.59 eV. By axis, it is first reached at 0.74 eV across c and 1.32 eV along c.", "Up to 8 eV, the mean ε₂, smoothed by 0.1 eV, has peaks of 13 at 1.1 eV, 7.0 at 2.5 eV and 6.5 at 5.8 eV.", "Light of 589 nm lies above the direct gap, so the index there is the real part of a complex one, which we haven't tested and which can change fast with the wavelength. The mean index doesn't rise from 656 nm to 486, where it is 2.46 and 2.39, so it has no Abbe number.", "Sunlight (AM1.5G) offers 66.5 mA/cm² above the band gap of 0.51 eV, of which a film 500 nm thick on a mirror, with no reflection at its front, absorbs 58.2. With only the radiative loss of a perfect absorber with that gap, a film's efficiency would be 13.2%.", "In a magnet one shift for all transitions is crude, and those within an ion's own shell, which colour many such crystals, are missing. Its magnetic order, with its orbitals, has less symmetry than the given structure, and so adds to any difference between polarisations. Domains, or warmth, would average that part out. Local fields would lower the index and the absorption most for light polarised perpendicular to its layers. In our tests on four layered semiconductors, that index less the one within the layers was 0.2 to 0.6 too high, so a large birefringence may be half the real one, and a small one many times too small or of the wrong sign. If p, d or f levels of Cm form a band edge, spin–orbit coupling mixes them, which can brighten a weak or forbidden transition, though not one that parity forbids, and can shrink the spread between polarisations. r²SCAN+rVV10 misplaces the f levels of Cm, so the transitions from or to them are unreliable.", "The order of its spins splits polarisations that the given structure makes alike, so the spread of the onsets is unsure, and the birefringence may owe something to that order.", "Where absorption is strong near so narrow a direct gap, a small error in that gap changes the index greatly, even at long wavelengths. So the index, the permittivity and any birefringence may be far off.", "The remaining notes are on the crystal's structure and ground state.", "In r²SCAN+rVV10, a gap as narrow as this crystal's is often half the real one, or less."]}, "run_times": {"this_property": ["HSE06 single point with band energies, 2 runs (10 atoms, 36 k-points, bands at 5 k-points, spin-polarised): 4.8 min each on 16 vCPUs (Intel Xeon).", "PBEsol+U single point, 2 runs (10 atoms, 10 k-points, spin-polarised): 8 to 11 s each on 4 vCPUs (Intel Xeon).", "PBEsol+U search for the lowest filling of the orbitals (10 atoms, 10 k-points, spin-polarised, light settings): 9 s on 4 vCPUs (Intel Xeon).", "r²SCAN+rVV10 single point with independent-particle optics, 2 runs (10 atoms, 432 k-points, spin-polarised): 1.9 min (1 k-point for the optics, 62 empty bands) and 64 min (98 empty bands, k·p interpolation between the k-points) on 16 vCPUs (Intel Xeon).", "Together these used 20 vCPU-hours."]}}